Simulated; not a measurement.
{"formula": "Ba3Cu3Sc4O12", "space_group": "I4/mcm", "property": "surface energy and band edges", "of": {"face": "(1 0 1)", "terminations": ["O (out of CuO3), with O at 0.22 Å beneath it as cut", "CuO2 (out of CuO3), with BaSc2O2 at 0.78 Å beneath it as cut"]}, "method": {"name": "r²SCAN on a slab, with HSE06 for the band edges that are marked so", "program": "dft"}, "notes": ["The cut shares one plane's atoms unevenly between the two sides, and a face that ends in a whole plane can have very different values.", "The slab's two sides differ, so its energy and stress are their means, and any pair of numbers is in the order of the terminations.", "The slab is bare and stoichiometric. A learned potential (PET-OMat) chose its cut and starting positions, from which r²SCAN relaxed it, with its middle held.", "The remaining notes are on the crystal's structure and ground state.", "r²SCAN can choose the wrong magnetic order, or give one to a crystal that really has none."], "caution": "Some of these results are doubtful; see the notes after them.", "structure": {"cell": {"a": 11.912, "c": 8.38}, "sites": [["Ba", "4c", 0, 0, 0], ["Ba", "8h", 0.223, 0.723, 0], ["Cu", "4b", 0, 0.5, 0.25], ["Cu", "8h", 0.3957, 0.8957, 0], ["Sc", "16j", 0.2416, 0, 0.25], ["O", "16i", 0.1277, 0.1277, 0.25], ["O", "16k", 0.0018, 0.264, 0], ["O", "16l", 0.1155, 0.6155, 0.2695]], "relaxed_in": "r²SCAN", "starting_structure": "a calculated one from the Materials Project", "slab": {"atoms": 132, "thickness_A": 20.6, "surface_cell": {"a": 9.41, "b": 9.41, "gamma": 78.6}}}, "values": {"mean_surface_energy_J_per_m2": null, "ionisation_energy_eV": null, "electron_affinity_eV": null}, "ground_state": {"method": "r²SCAN", "program": "dft", "energy_above_hull_meV_per_atom": 0, "magnetic_order": "ferromagnetic", "kind_of_order_is_decided_in_this_method": false}, "notes_on_the_results": {"notes": ["The slab, or the cell that it's set against, may not have kept the crystal's state of spins and orbitals, since the slab has under a quarter of that cell's gap. So its figures are unreliable, and none is given as a value.", "The cut breaks 16.1 Ba–O (2.68 to 3.31 Å), 9.2 Sc–O (2.04 to 2.19 Å) and 3.5 Cu–O (1.94 to 1.99 Å) bonds per nm², besides 2.3 Cu–Cu (2.73 Å) and 1.2 Ba–O (3.34 Å) contacts, for the two new faces together.", "The remaining notes are on the crystal's structure and ground state.", "The magnetic order is undecided, since the lowest states are too close to rank with confidence.", "The gap depends on the order: in r²SCAN and on the same k-points, another state, with opposed spins and no net moment, has a gap that is 0.18 eV wider.", "Without a U, the gap in r²SCAN of a compound with moments on an open d shell can be several times too narrow."], "on_the_method": {"known_error": "None applies, since it gives no value."}}, "run_times": {"this_property": ["The learned potential PET-OMat, first guess at the structure, which DFT may not use (44 atoms): 12 s on 4 vCPUs (AMD EPYC).", "The learned potential PET-OMat, screening and relaxations of candidate slabs, 6 runs: from 8 s (at most 96 atoms) to 7.9 min (at most 200 atoms, 9 faces) on 16 vCPUs (AMD EPYC), summing to 16 min.", "r²SCAN single point, 28 runs (spin-polarised): from 13 s (44 atoms, 3×3×3 k-mesh) to 24 min (132 atoms, 35 k-points, cell with vacuum) on 16 vCPUs, summing to 3.2 h.", "r²SCAN single point, 3 runs (spin-polarised): from 8.7 min (44 atoms, 400 k-points) to 36 min (132 atoms, 36 k-points, cell with vacuum) on 32 vCPUs (Intel Xeon), summing to 75 min.", "r²SCAN relaxation in a fixed cell, 7 runs (spin-polarised, cell with vacuum): from 2.5 min (88 atoms, 4 k-points, 6 steps) to 38 min (132 atoms, 9 k-points, 9 steps) on 16 vCPUs (Intel Xeon), summing to 89 min.", "r²SCAN single point with band energies, 4 runs (spin-polarised): from 23 s (44 atoms, 3×3×3 k-mesh, bands at 1 k-point) to 20 min (132 atoms, 12 k-points, bands at 17 k-points, cell with vacuum) on 16 vCPUs (Intel Xeon), summing to 55 min.", "HSE06 single point with band energies (44 atoms, 3×3×3 k-mesh, bands at 1 k-point, spin-polarised): 46 s on 32 vCPUs (AMD EPYC).", "HSE06 single point, 3 runs (88 atoms, spin-polarised, cell with vacuum): from 10 min (4 k-points) to 27 min (6 k-points) on 16 vCPUs, summing to 56 min.", "Together these used 149 vCPU-hours.", "These runs were for 7 cuts of its faces together."]}}